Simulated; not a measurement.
{"formula": "SrSnO3", "space_group": "Imma", "property": "surface energy and band edges", "of": {"face": "(1 0 1)", "terminations": ["Sr2O2, with O at 1.73 Å beneath it as cut", "O, with Sn2O2 at 0.30 Å beneath it as cut"]}, "method": {"name": "r²SCAN on a slab, with HSE06 for the band edges that are marked so", "program": "dft", "known_error": "In our tests on ten faces, ionisation energies were on average 0.4 eV off in HSE06 and 0.8 in r²SCAN, and up to 1.1 and 1.7 too low (MgO), and seven faces' affinities 0.3 and 0.4 eV off on average, and up to 0.9 and 1.2; the surface energy is untested."}, "notes": ["The band edges are the crystal's own, and leave out the face's states in the gap, which either side may hold.", "The cut breaks 21.4 Sr–O (2.50 to 3.11 Å) and 6.1 Sn–O (2.06 Å) bonds per nm², for the two new faces together.", "The slab's two sides differ, so its energy and stress are their means, and any pair of numbers is in the order of the terminations.", "The slab is bare and stoichiometric. A learned potential (PET-OMat) chose its cut and starting positions, from which r²SCAN relaxed it, with its middle held. A reconstruction may have been missed.", "The values leave out spin–orbit coupling.", "The remaining notes are on the crystal's structure and ground state.", "The gap in r²SCAN is typically 20 to 30% too narrow, by our tests."], "values": {"mean_surface_energy_J_per_m2": 1.31, "ionisation_energy_eV": [4.44, 6.05], "electron_affinity_eV": [1.89, 3.5], "ionisation_energy_hse06_eV": [5.17, 6.66], "electron_affinity_hse06_eV": [1.7, 3.19], "filled_surface_states_above_valence_top_eV": 0.2, "empty_surface_states_below_conduction_bottom_eV": 1.0, "mean_tensile_surface_stress_averaged_over_directions_N_per_m": 2.0, "outer_atoms_move_out_from_slab_middle_A": [{"Sr": -0.17, "O": 0.01}, {"O": 0.0}]}, "measured": ["Measured on SrSnO3 (Pnma): ionisation energy 7.923 eV (film, 11 nm, in situ UPS)."], "structure": {"cell": {"a": 5.717, "b": 8.05, "c": 5.763}, "sites": [["Sr", "4e", 0, 0.25, 0.4927], ["Sn", "4a", 0, 0, 0], ["O", "4e", 0, 0.25, 0.9267], ["O", "8g", 0.25, 0.0402, 0.25]], "relaxed_in": "r²SCAN", "starting_structure": "a calculated one from the Materials Project", "slab": {"atoms": 50, "thickness_A": 20.3, "surface_cell": {"a": 5.72, "b": 5.72, "gamma": 90.5}}}, "ground_state": {"method": "r²SCAN", "program": "dft", "energy_above_hull_meV_per_atom": 0, "magnetic_order": "none"}, "run_times": {"this_property": ["The learned potential PET-OMat, first guess at the structure, which DFT may not use (10 atoms): 9 s on 4 vCPUs (AMD EPYC).", "The learned potential PET-OMat, screening and relaxations of candidate slabs, 3 runs (at most 128 atoms): from 42 s (1 face) to 9.6 min (12 faces) on 16 vCPUs, summing to 13 min.", "r²SCAN relaxation in a fixed cell, 8 runs (cell with vacuum): from 44 s (40 atoms, 6 k-points, 6 steps) to 44 min (100 atoms, 6 k-points, 18 steps) on 16 vCPUs (AMD EPYC), summing to 58 min.", "r²SCAN single point, 11 runs (cell with vacuum): from 7 s (40 atoms, 6 k-points) to 3.9 min (100 atoms, 12 k-points) on 16 vCPUs, summing to 11 min.", "r²SCAN single point, 8 runs: from 7 s (10 atoms, 96 k-points) to 77 s (30 atoms, 16 k-points, cell with vacuum) on 4 vCPUs, summing to 4.8 min.", "r²SCAN single point with band energies, 4 runs (cell with vacuum): from 67 s (50 atoms, 16 k-points, bands at 24 k-points) to 17 min (100 atoms, 12 k-points, bands at 18 k-points) on 16 vCPUs, summing to 22 min.", "r²SCAN single point with band energies (10 atoms, 4×4×4 k-mesh, bands at 1 k-point): 7 s on 4 vCPUs (Intel Xeon).", "HSE06 single point with band energies (10 atoms, 4×4×4 k-mesh, bands at 1 k-point): 27 s on 16 vCPUs (AMD EPYC).", "HSE06 single point, 4 runs (cell with vacuum): from 2.2 min (30 atoms, 9 k-points) to 32 min (60 atoms, 6 k-points) on 16 vCPUs, summing to 45 min.", "Together these used 40 vCPU-hours.", "These runs were for 4 cuts of its faces together."]}}